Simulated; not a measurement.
{"formula": "SrAlGe", "space_group": "P-6m2", "property": "phonon-limited electrical resistivity", "method": {"name": "An attempt at harmonic phonons and their coupling to the electrons by linear response in r²SCAN, without spin–orbit coupling", "program": "dft", "known_error": "In our tests, several metals that have been made had an imaginary phonon in PBEsol, and of the 48 that didn't, three had one in r²SCAN."}, "values": {"resistivity_300K_microohm_cm": null}, "structure": {"cell": {"a": 4.298, "c": 4.772}, "sites": [["Sr", "1a", 0, 0, 0], ["Al", "1d", "1/3", "2/3", 0.5], ["Ge", "1f", "2/3", "1/3", 0.5]], "relaxed_in": "r²SCAN", "starting_structure": "a calculated one from the Materials Project"}, "ground_state": {"method": "r²SCAN", "program": "dft", "energy_above_hull_meV_per_atom": 0, "magnetic_order": "none"}, "notes_on_the_results": {"notes": ["No value is given. In r²SCAN it has an imaginary harmonic phonon, of 3.0i meV at q = (0.25, 0, 0.33) in the reciprocal axes of the cell that is given, but the energy's curvature along that mode is only −0.086 eV/Å². That is small enough to be an error of the meshes or the functional. In that phonon, Al has 71% of the atoms' mean square displacement and Ge 28%. That displacement is 99% along c. Of the mean square motion between Al and its nearest neighbours (Ge), nearly all is across the bonds. The run stops at the first phonon past about 2.5i meV, so any that it hadn't reached may be more strongly imaginary. There were 3 runs, in which the phonons' mesh, the k-points and the Fermi surface's mesh stood for supercells of the following widths. At 13, 39 and 103 Å, a calculated phonon was imaginary, at 1.1i meV. At 14, 43 and 115 Å, a calculated phonon was imaginary, at 3.1i meV. At 14, 57 and 115 Å, a calculated phonon was imaginary, at 3.0i meV."]}, "run_times": {"this_property": ["r²SCAN single point (3 atoms, 135 k-points): 5 s on 4 vCPUs (AMD EPYC).", "r²SCAN relaxation (3 atoms, 648 k-points, 4 steps): 10 s on 4 vCPUs (AMD EPYC).", "r²SCAN relaxation (3 atoms, 3,584 k-points, 4 steps): 12 s on 16 vCPUs (AMD EPYC).", "r²SCAN DFPT electron–phonon coupling with its ground state, Boltzmann resistivity and Eliashberg equations, stopped early after an imaginary phonon, 2 runs (3 atoms): 8.0 min (9×9×9 k-mesh, 3×3×3 q-mesh) and 9.8 min (1,296 k-points, 48-point q-mesh) on 16 vCPUs (AMD EPYC).", "r²SCAN DFPT electron–phonon coupling with its ground state, Boltzmann resistivity and Eliashberg equations, stopped early after an imaginary phonon (3 atoms, 3,072 k-points, 48-point q-mesh): 22 min on 60 vCPUs (Intel Xeon).", "Together these used 27 vCPU-hours."]}}